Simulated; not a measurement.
{"formula": "SrPd6Al4", "space_group": "P-6m2", "property": "orbital make-up of the electronic states", "method": {"name": "r²SCAN, with Löwdin's projections of the states", "program": "our DFT code", "known_error": "In our tests on 61 crystals, our DFT code and VASP agreed within 0.05 eV on a centre and 1 point on a share nine times in ten, but another choice of orbitals often changes a share by 10 to 60% of itself, and typically moves a centre by 0.1 eV, or by 0.3 for an early metal's d and 0.7 for a metal's p."}, "notes": ["Our DFT code projects the states on free atoms' orbitals, made orthogonal by Löwdin's method, and our own script averages over energy, so counts and shares are approximate.", "A shell's centre is the mean energy of the middle 80% of its filled states, over all its element's atoms, and its marks are the means around their 10% and 90% points. Its count includes its share of the bonds, so a formally empty shell has one too.", "Energies are from the Fermi level, and states are counted down to −12 eV, or −17 for Al 3p. A shell may have gaps between its marks, so its centre is a mean and needn't be a level. Weight in a distant band can pull a mark far out, and the centre too.", "Densities of states are of both spins, and are converged to about 5%, except beside narrow peaks and in dips. Those at the Fermi level are averaged over about 0.1 eV, so beside a steep edge they take in its tail.", "The rest of the states lies in shells that aren't named, such as most elements' outer s, or in no orbital, as between the atoms. Most metals' empty p shells aren't projected on, so their neighbours' counts and shares take in part of that weight.", "The empty d shell of Sr is projected on for the shares, and not for the counts.", "The d shell of Sr is wide enough to take in part of the neighbours' states, so its weight at the Fermi level can be too high."], "values": {"filled_shells": {"Pd 4d": {"electrons_per_atom": 9.4, "centre_eV": -3.53, "lower_mark_eV": -5.2, "upper_mark_eV": -2.1}, "Al 3p": {"electrons_per_atom": 2.1, "centre_eV": -3.48, "lower_mark_eV": -6.5, "upper_mark_eV": -0.6}}, "states_at_the_fermi_level_per_eV_per_atom": 0.37, "mean_states_per_eV_per_atom_in_ranges_from_the_fermi_level": {"−1.5 to 0 eV": 0.29, "−0.3 to 0 eV": 0.33, "0 to 0.3 eV": 0.36, "0 to 1.5 eV": 0.36}, "shares_at_the_fermi_level_percent": {"Al 3p": 41, "Pd 4d": 30, "Sr 4d": 13, "the rest": 16}, "states_at_the_fermi_level_per_eV_per_atom_of_its_element": {"Sr 4d": 0.55, "Pd 4d": 0.2, "Al 3p": 0.42}}, "structure": {"cell": {"a": 7.301, "c": 3.953}, "sites": [["Sr", "1a", 0, 0, 0], ["Pd", "3j", 0.5323, 0.4677, 0], ["Pd", "3k", 0.2013, 0.7987, 0.5], ["Al", "1c", "1/3", "2/3", 0], ["Al", "3k", 0.7953, 0.2047, 0.5]], "relaxed_in": "r²SCAN", "starting_structure": "a calculated one from the Alexandria database"}, "ground_state": {"method": "r²SCAN", "program": "our DFT code", "energy_above_hull_meV_per_atom": 31, "magnetic_order": "none"}, "notes_on_the_results": {"notes": ["Within 1.5 eV of the Fermi level the density of states, per eV and atom and averaged over about 0.1 eV, is highest (0.47) at +1.40 eV. Within 1.5 eV of the Fermi level it is lowest (0.19) at −0.85 eV."]}, "run_times": {"this_property": ["Our DFT code, r²SCAN single point with density of states, 2 runs (11 atoms, 324 k-points, 2,057-point k-mesh for the density of states): 23 to 25 s each on 16 vCPUs (AMD EPYC).", "Of these, the runs added for the analysis of the shells (methods run: r²SCAN) used 6.1 vCPU-minutes.", "Of these, the runs added for the analysis of the Fermi level (methods run: r²SCAN) used 6.7 vCPU-minutes.", "A calculation may also rest on runs that weren't added for it."]}}